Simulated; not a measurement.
{"material": "amorphous Ga₀.₈Al₀.₂O₁.₅ on 4H-SiC", "family": "amorphous insulators on GaN and silicon carbide", "design": {"channel": "4H-SiC", "host": "Ga", "guest": "Al", "share": 0.2, "nitrogen": 0}, "what": "one periodic stack of amorphous Ga₀.₈Al₀.₂O₁.₅ and 4H-SiC(0001), with two interfaces", "formula": "Al9Ga37C120H24O81Si120", "method": "Quenched from the melt with the learned potential PET-MAD, and partly relaxed in r²SCAN with the channel's inner planes held. The barriers use this stack's line-up, HSE06 edges for the channel, and dielectric-dependent PBE0 edges for the vibrating glass. The channel is two mirrored halves, whose backs are capped with hydrogen and face each other across a gap.", "check_against_measurements": {"summary": "Barriers for holes were compared with 18 photoemission values from three groups, mostly of simple oxides on GaN. A change of insulator within one group's values was 0.63 eV off, against 1.03 eV for predicting no change, but among the metal oxides alone it was hardly better than predicting no change. Barriers for electrons failed the same check (1.6 eV off, no better than no change), and oxynitrides, the interface's own dipole and the other properties are unchecked.", "properties": {"barrier for holes": {"bar": "missed, with an error in a change of 0.63 eV, where 0.5 was allowed and predicting no change gives 1.03", "least_change_taken_as_resolved": "0.65 eV"}}, "failed": {"barrier for electrons": "an error in a change of 1.63 eV, against a bar of 0.50 and 1.60 for predicting no change"}}, "known_limit": "Against 12 measured cases on GaN and SiC, ten of this method's conduction edges were within about 0.8 eV, as often high as low. MgO's was about 3 eV too low, and that of an oxide of Al and Ti 1.5 eV too high. So a change in the barrier for electrons between insulators was no better than predicting none.", "caveats": ["By our own rule, a cell is partly crystallised if its cations' strongest Bragg peak is over half a perfect crystal's. Glassy ones have 0.15 to 0.4 of it, and some lie between.", "The hybrid's gaps of these glasses can miss those of real films by about 2 eV either way. Silica's is 9.9 eV against a measured 8.9 (Afanas'ev and Stesmans, 2000), and MgO's barriers on GaN are 2.3 eV for holes and 0.1 for electrons, against a measured 1.2 and 2.8 (Supardan and colleagues, 2019)."], "quench_ps": 14.1, "partly_crystallised": false, "strongest_bragg_peak_of_the_cations": 0.29, "barriers_ev": {"electrons": -1.266, "holes": 3.141}, "r2scan_gap_at_one_k_point_ev": 1.569, "largest_force_left_ev_angstrom": 0.029, "structure_from_learned_potential": {"lattice_angstrom": [[9.228, 5.328, 0.0], [-9.228, 5.328, 0.0], [0.0, 0.0, 44.93]], "sites_fractional": [["Si", 0.9985, 0.4993, 0.6092], ["Si", 0.1605, 0.8304, 0.6104], ["Si", 0.9961, 0.9994, 0.6095], ["Si", 0.1665, 0.3337, 0.6101], ["Si", 0.3276, 0.6658, 0.611], ["Si", 0.3309, 0.1682, 0.6103], ["Si", 0.4979, 0.501, 0.61], ["Si", 0.6635, 0.8365, 0.6111], ["Si", 0.4979, 0.0022, 0.6111], ["Si", 0.6632, 0.3335, 0.6087], ["Si", 0.8283, 0.6665, 0.6088], ["Si", 0.829, 0.167, 0.6104], ["C", 0.1632, 0.6664, 0.5956], ["C", 0.3304, 0.9999, 0.5974], ["C", 0.1648, 0.1666, 0.5962], ["C", 0.332, 0.501, 0.596], ["C", 0.4957, 0.8344, 0.597], ["C", 0.4975, 0.3339, 0.5955], ["C", 0.6629, 0.6685, 0.5963], ["C", 0.8304, 0.0019, 0.5962], ["C", 0.6637, 0.1669, 0.5957], ["C", 0.8308, 0.5, 0.5958], ["C", 0.9959, 0.8321, 0.5951], ["C", 0.9979, 0.3314, 0.5962], ["Si", 0.1662, 0.6667, 0.554], ["Si", 0.3328, 0.9998, 0.5546], ["Si", 0.1665, 0.1668, 0.5541], ["Si", 0.3332, 0.5004, 0.5542], ["Si", 0.499, 0.8336, 0.5546], ["Si", 0.4994, 0.3334, 0.5538], ["Si", 0.6659, 0.6674, 0.5541], ["Si", 0.8327, 0.0005, 0.5542], ["Si", 0.6659, 0.1662, 0.5539], ["Si", 0.8331, 0.5001, 0.5538], ["Si", 0.9992, 0.8329, 0.5537], ["Si", 0.9997, 0.3325, 0.5541], ["C", 0.1667, 0.5, 0.54], ["C", 0.3333, 0.8333, 0.54], ["C", 0.1667, 1.0, 0.54], ["C", 0.3333, 0.3333, 0.54], ["C", 0.5, 0.6667, 0.54], ["C", 0.5, 0.1667, 0.54], ["C", 0.6667, 0.5, 0.54], ["C", 0.8333, 0.8333, 0.54], ["C", 0.6667, 1.0, 0.54], ["C", 0.8333, 0.3333, 0.54], ["C", 0.0, 0.6667, 0.54], ["C", 0.0, 0.1667, 0.54], ["Si", 0.1667, 0.5, 0.4978], ["Si", 0.3333, 0.8333, 0.4978], ["Si", 0.1667, 1.0, 0.4978], ["Si", 0.3333, 0.3333, 0.4978], ["Si", 0.5, 0.6667, 0.4978], ["Si", 0.5, 0.1667, 0.4978], ["Si", 0.6667, 0.5, 0.4978], ["Si", 0.8333, 0.8333, 0.4978], ["Si", 0.6667, 1.0, 0.4978], ["Si", 0.8333, 0.3333, 0.4978], ["Si", 0.0, 0.6667, 0.4978], ["Si", 0.0, 0.1667, 0.4978], ["C", 0.1667, 0.6667, 0.4838], ["C", 0.3333, 0.0, 0.4838], ["C", 0.1667, 0.1667, 0.4838], ["C", 0.3333, 0.5, 0.4838], ["C", 0.5, 0.8333, 0.4838], ["C", 0.5, 0.3333, 0.4838], ["C", 0.6667, 0.6667, 0.4838], ["C", 0.8333, 0.0, 0.4838], ["C", 0.6667, 0.1667, 0.4838], ["C", 0.8333, 0.5, 0.4838], ["C", 0.0, 0.8333, 0.4838], ["C", 0.0, 0.3333, 0.4838], ["Si", 0.1667, 0.6667, 0.4418], ["Si", 0.3333, 0.0, 0.4418], ["Si", 0.1667, 0.1667, 0.4418], ["Si", 0.3333, 0.5, 0.4418], ["Si", 0.5, 0.8333, 0.4418], ["Si", 0.5, 0.3333, 0.4418], ["Si", 0.6667, 0.6667, 0.4418], ["Si", 0.8333, 0.0, 0.4418], ["Si", 0.6667, 0.1667, 0.4418], ["Si", 0.8333, 0.5, 0.4418], ["Si", 0.0, 0.8333, 0.4418], ["Si", 0.0, 0.3333, 0.4418], ["C", 1.0, 0.5, 0.4279], ["C", 0.1667, 0.8333, 0.4279], ["C", 0.0, 0.0, 0.4279], ["C", 0.1667, 0.3333, 0.4279], ["C", 0.3333, 0.6667, 0.4279], ["C", 0.3333, 0.1667, 0.4279], ["C", 0.5, 0.5, 0.4279], ["C", 0.6667, 0.8333, 0.4279], ["C", 0.5, 1.0, 0.4279], ["C", 0.6667, 0.3333, 0.4279], ["C", 0.8333, 0.6667, 0.4279], ["C", 0.8333, 0.1667, 0.4279], ["Si", 1.0, 0.5, 0.3858], ["Si", 0.1667, 0.8333, 0.3858], ["Si", 0.0, 0.0, 0.3858], ["Si", 0.1667, 0.3333, 0.3858], ["Si", 0.3333, 0.6667, 0.3858], ["Si", 0.3333, 0.1667, 0.3858], ["Si", 0.5, 0.5, 0.3858], ["Si", 0.6667, 0.8333, 0.3858], ["Si", 0.5, 1.0, 0.3858], ["Si", 0.6667, 0.3333, 0.3858], ["Si", 0.8333, 0.6667, 0.3858], ["Si", 0.8333, 0.1667, 0.3858], ["C", 0.1667, 0.6667, 0.3717], ["C", 0.3333, 0.0, 0.3717], ["C", 0.1667, 0.1667, 0.3717], ["C", 0.3333, 0.5, 0.3717], ["C", 0.5, 0.8333, 0.3717], ["C", 0.5, 0.3333, 0.3717], ["C", 0.6667, 0.6667, 0.3717], ["C", 0.8333, 0.0, 0.3717], ["C", 0.6667, 0.1667, 0.3717], ["C", 0.8333, 0.5, 0.3717], ["C", 0.0, 0.8333, 0.3717], ["C", 0.0, 0.3333, 0.3717], ["H", 0.1667, 0.6667, 0.3479], ["H", 0.3333, 0.0, 0.3479], ["H", 0.1667, 0.1667, 0.3479], ["H", 0.3333, 0.5, 0.3479], ["H", 0.5, 0.8333, 0.3479], ["H", 0.5, 0.3333, 0.3479], ["H", 0.6667, 0.6667, 0.3479], ["H", 0.8333, 0.0, 0.3479], ["H", 0.6667, 0.1667, 0.3479], ["H", 0.8333, 0.5, 0.3479], ["H", 0.0, 0.8333, 0.3479], ["H", 0.0, 0.3333, 0.3479], ["Si", 0.0063, 0.5034, 0.9981], ["Si", 0.1712, 0.8385, 0.0001], ["Si", 0.0066, 0.006, 0.9981], ["Si", 0.1668, 0.3345, 0.9993], ["Si", 0.3369, 0.6715, 0.9998], ["Si", 0.3379, 0.1714, 0.9999], ["Si", 0.5016, 0.503, 0.0007], ["Si", 0.6704, 0.8337, 0.0002], ["Si", 0.504, 0.9993, 0.0006], ["Si", 0.6681, 0.3327, 0.0005], ["Si", 0.8341, 0.6644, 0.9985], ["Si", 0.8392, 0.1669, 0.9996], ["C", 0.1706, 0.6708, 0.0136], ["C", 0.3386, 0.0038, 0.0142], ["C", 0.1703, 0.1695, 0.014], ["C", 0.334, 0.5027, 0.0132], ["C", 0.5032, 0.8338, 0.0146], ["C", 0.5028, 0.3367, 0.0143], ["C", 0.6694, 0.6676, 0.0142], ["C", 0.8378, 0.0003, 0.0136], ["C", 0.6704, 0.1664, 0.0133], ["C", 0.837, 0.4999, 0.0132], ["C", 0.0014, 0.8353, 0.0122], ["C", 0.0015, 0.3352, 0.0138], ["Si", 0.1673, 0.6673, 0.0557], ["Si", 0.3342, 0.0006, 0.056], ["Si", 0.167, 0.167, 0.0557], ["Si", 0.3332, 0.5004, 0.0557], ["Si", 0.5002, 0.8331, 0.0562], ["Si", 0.5004, 0.334, 0.0561], ["Si", 0.6675, 0.6669, 0.0559], ["Si", 0.8346, 0.0, 0.0557], ["Si", 0.6675, 0.1667, 0.0558], ["Si", 0.8343, 0.5001, 0.0554], ["Si", 0.9999, 0.8338, 0.0551], ["Si", 0.9999, 0.3337, 0.0556], ["C", 0.1667, 0.5, 0.0699], ["C", 0.3333, 0.8333, 0.0699], ["C", 0.1667, 1.0, 0.0699], ["C", 0.3333, 0.3333, 0.0699], ["C", 0.5, 0.6667, 0.0699], ["C", 0.5, 0.1667, 0.0699], ["C", 0.6667, 0.5, 0.0699], ["C", 0.8333, 0.8333, 0.0699], ["C", 0.6667, 1.0, 0.0699], ["C", 0.8333, 0.3333, 0.0699], ["C", 0.0, 0.6667, 0.0699], ["C", 0.0, 0.1667, 0.0699], ["Si", 0.1667, 0.5, 0.1121], ["Si", 0.3333, 0.8333, 0.1121], ["Si", 0.1667, 1.0, 0.1121], ["Si", 0.3333, 0.3333, 0.1121], ["Si", 0.5, 0.6667, 0.1121], ["Si", 0.5, 0.1667, 0.1121], ["Si", 0.6667, 0.5, 0.1121], ["Si", 0.8333, 0.8333, 0.1121], ["Si", 0.6667, 1.0, 0.1121], ["Si", 0.8333, 0.3333, 0.1121], ["Si", 0.0, 0.6667, 0.1121], ["Si", 0.0, 0.1667, 0.1121], ["C", 0.1667, 0.6667, 0.1261], ["C", 0.3333, 0.0, 0.1261], ["C", 0.1667, 0.1667, 0.1261], ["C", 0.3333, 0.5, 0.1261], ["C", 0.5, 0.8333, 0.1261], ["C", 0.5, 0.3333, 0.1261], ["C", 0.6667, 0.6667, 0.1261], ["C", 0.8333, 0.0, 0.1261], ["C", 0.6667, 0.1667, 0.1261], ["C", 0.8333, 0.5, 0.1261], ["C", 0.0, 0.8333, 0.1261], ["C", 0.0, 0.3333, 0.1261], ["Si", 0.1667, 0.6667, 0.1681], ["Si", 0.3333, 0.0, 0.1681], ["Si", 0.1667, 0.1667, 0.1681], ["Si", 0.3333, 0.5, 0.1681], ["Si", 0.5, 0.8333, 0.1681], ["Si", 0.5, 0.3333, 0.1681], ["Si", 0.6667, 0.6667, 0.1681], ["Si", 0.8333, 0.0, 0.1681], ["Si", 0.6667, 0.1667, 0.1681], ["Si", 0.8333, 0.5, 0.1681], ["Si", 0.0, 0.8333, 0.1681], ["Si", 0.0, 0.3333, 0.1681], ["C", 1.0, 0.5, 0.182], ["C", 0.1667, 0.8333, 0.182], ["C", 0.0, 0.0, 0.182], ["C", 0.1667, 0.3333, 0.182], ["C", 0.3333, 0.6667, 0.182], ["C", 0.3333, 0.1667, 0.182], ["C", 0.5, 0.5, 0.182], ["C", 0.6667, 0.8333, 0.182], ["C", 0.5, 1.0, 0.182], ["C", 0.6667, 0.3333, 0.182], ["C", 0.8333, 0.6667, 0.182], ["C", 0.8333, 0.1667, 0.182], ["Si", 1.0, 0.5, 0.2242], ["Si", 0.1667, 0.8333, 0.2242], ["Si", 0.0, 0.0, 0.2242], ["Si", 0.1667, 0.3333, 0.2242], ["Si", 0.3333, 0.6667, 0.2242], ["Si", 0.3333, 0.1667, 0.2242], ["Si", 0.5, 0.5, 0.2242], ["Si", 0.6667, 0.8333, 0.2242], ["Si", 0.5, 1.0, 0.2242], ["Si", 0.6667, 0.3333, 0.2242], ["Si", 0.8333, 0.6667, 0.2242], ["Si", 0.8333, 0.1667, 0.2242], ["C", 0.1667, 0.6667, 0.2382], ["C", 0.3333, 0.0, 0.2382], ["C", 0.1667, 0.1667, 0.2382], ["C", 0.3333, 0.5, 0.2382], ["C", 0.5, 0.8333, 0.2382], ["C", 0.5, 0.3333, 0.2382], ["C", 0.6667, 0.6667, 0.2382], ["C", 0.8333, 0.0, 0.2382], ["C", 0.6667, 0.1667, 0.2382], ["C", 0.8333, 0.5, 0.2382], ["C", 0.0, 0.8333, 0.2382], ["C", 0.0, 0.3333, 0.2382], ["H", 0.1667, 0.6667, 0.262], ["H", 0.3333, 0.0, 0.262], ["H", 0.1667, 0.1667, 0.262], ["H", 0.3333, 0.5, 0.262], ["H", 0.5, 0.8333, 0.262], ["H", 0.5, 0.3333, 0.262], ["H", 0.6667, 0.6667, 0.262], ["H", 0.8333, 0.0, 0.262], ["H", 0.6667, 0.1667, 0.262], ["H", 0.8333, 0.5, 0.262], ["H", 0.0, 0.8333, 0.262], ["H", 0.0, 0.3333, 0.262], ["O", 0.0274, 0.7592, 0.8566], ["O", 0.4654, 0.6152, 0.7427], ["O", 0.3432, 0.175, 0.9636], ["O", 0.3299, 0.0033, 0.6959], ["O", 0.8133, 0.8244, 0.8135], ["O", 0.0229, 0.0826, 0.8495], ["Ga", 0.648, 0.7842, 0.8839], ["Ga", 0.9977, 0.0106, 0.8903], ["O", 0.662, 0.8305, 0.9637], ["Ga", 0.3329, 0.1672, 0.7687], ["Al", 0.0646, 0.6926, 0.8248], ["O", 0.9896, 0.8628, 0.6988], ["Al", 0.604, 0.4799, 0.8837], ["O", 0.8924, 0.6286, 0.8095], ["O", 0.4911, 0.3409, 0.6903], ["O", 0.9959, 0.4842, 0.6454], ["Ga", 0.1737, 0.8335, 0.8863], ["O", 0.0452, 0.5218, 0.8315], ["O", 0.1516, 0.6443, 0.6995], ["O", 0.0289, 0.0322, 0.9613], ["Ga", 0.1544, 0.3449, 0.7642], ["O", 0.6715, 0.135, 0.9176], ["O", 0.7945, 0.8843, 0.7511], ["Al", 0.178, 0.481, 0.8199], ["O", 0.324, 0.8164, 0.7463], ["O", 0.7419, 0.3429, 0.8044], ["O", 0.8703, 0.0617, 0.9117], ["O", 0.8198, 0.2489, 0.8578], ["O", 0.1983, 0.8285, 0.802], ["Ga", 0.4934, 0.8373, 0.8268], ["O", 0.1869, 0.8593, 0.9637], ["Ga", 0.8308, 0.9851, 0.8343], ["O", 0.0244, 0.5164, 0.9625], ["O", 0.3413, 0.1849, 0.647], ["O", 0.6773, 0.5869, 0.7707], ["Ga", 0.3821, 0.6984, 0.7651], ["O", 0.9988, 0.2058, 0.7427], ["Ga", 0.3221, 0.8256, 0.7028], ["O", 0.838, 0.8477, 0.8733], ["O", 0.8261, 0.6715, 0.6459], ["O", 0.5103, 0.0211, 0.6483], ["Ga", 0.429, 0.5119, 0.8405], ["O", 0.6464, 0.913, 0.8526], ["Ga", 0.8104, 0.5152, 0.7765], ["Ga", 0.8277, 0.3398, 0.6692], ["O", 0.8161, 0.4077, 0.7441], ["O", 0.6782, 0.1133, 0.756], ["O", 0.1909, 0.0015, 0.7495], ["Al", 0.705, 0.7628, 0.7815], ["O", 0.0974, 0.2929, 0.8027], ["Ga", 0.487, 0.1707, 0.6727], ["O", 0.992, 0.9835, 0.6453], ["Ga", 0.6715, 0.1499, 0.7975], ["O", 0.3025, 0.3119, 0.7526], ["Ga", 0.1806, 0.2165, 0.8275], ["Ga", 0.4821, 0.6489, 0.7007], ["O", 0.5479, 0.7843, 0.7897], ["Ga", 0.4885, 0.6489, 0.9373], ["Ga", 0.9635, 0.5548, 0.7179], ["Ga", 0.841, 0.224, 0.8964], ["O", 0.8469, 0.15, 0.9632], ["O", 0.5521, 0.823, 0.9138], ["Al", 0.3307, 0.3382, 0.6707], ["O", 0.5107, 0.9901, 0.9635], ["Al", 0.0175, 0.1932, 0.94], ["O", 0.6648, 0.3363, 0.6458], ["Ga", 0.6566, 0.9893, 0.6705], ["O", 0.5199, 0.2518, 0.7567], ["Ga", 0.8259, 0.0706, 0.7599], ["Ga", 0.1632, 0.8206, 0.7616], ["Ga", 0.8118, 0.8491, 0.7104], ["Ga", 0.5397, 0.1866, 0.9323], ["Ga", 0.8369, 0.4106, 0.8413], ["O", 0.5063, 0.5121, 0.9637], ["O", 0.364, 0.0243, 0.9205], ["O", 0.6631, 0.8498, 0.6469], ["Ga", 0.166, 0.5094, 0.6702], ["O", 0.7575, 0.509, 0.8612], ["O", 0.2818, 0.1239, 0.8102], ["O", 0.1711, 0.1856, 0.6945], ["O", 0.211, 0.5353, 0.778], ["Ga", 0.0003, 0.1925, 0.6997], ["O", 0.1808, 0.3403, 0.6466], ["Al", 0.987, 0.8284, 0.6595], ["O", 0.8178, 0.02, 0.6978], ["O", 0.1386, 0.8238, 0.6464], ["Ga", 0.2633, 0.3608, 0.893], ["O", 0.6528, 0.1908, 0.6961], ["O", 0.1508, 0.1855, 0.9114], ["O", 0.3508, 0.6442, 0.8328], ["O", 0.4072, 0.431, 0.804], ["O", 0.1532, 0.3321, 0.9634], ["O", 0.8116, 0.1685, 0.6475], ["O", 0.345, 0.6848, 0.9622], ["O", 0.8235, 0.4998, 0.689], ["Ga", 0.8285, 0.7035, 0.845], ["O", 0.6094, 0.6333, 0.8554], ["Ga", 0.1965, 0.0289, 0.9403], ["O", 0.3151, 0.9166, 0.8581], ["Ga", 0.6875, 0.9891, 0.9388], ["O", 0.6246, 0.6154, 0.912], ["O", 0.3094, 0.6584, 0.6467], ["O", 0.0168, 0.3429, 0.9148], ["O", 0.6527, 0.3281, 0.9642], ["O", 0.821, 0.6487, 0.9626], ["Ga", 0.3364, 0.853, 0.9407], ["Al", 0.3226, 0.9874, 0.8239], ["Al", 0.655, 0.2415, 0.7347], ["O", 0.6669, 0.6706, 0.6971], ["O", 0.2074, 0.7158, 0.9129], ["O", 0.4982, 0.8328, 0.6965], ["O", 0.215, 0.3833, 0.8513], ["O", 0.6033, 0.3658, 0.9129], ["O", 0.5005, 0.4928, 0.6467], ["O", 0.9883, 0.6723, 0.7509], ["Ga", 0.6615, 0.5103, 0.6733], ["O", 0.4219, 0.3757, 0.8714], ["O", 0.9917, 0.3574, 0.6927], ["Ga", 0.176, 0.0262, 0.708], ["O", 0.3122, 0.521, 0.9158], ["Ga", 0.6646, 0.503, 0.9439], ["Ga", 0.1457, 0.526, 0.9321], ["Ga", 0.4794, 0.4702, 0.7654], ["O", 0.3162, 0.4845, 0.6909], ["O", 0.4914, 0.0071, 0.8114], ["O", 0.8016, 0.0781, 0.8013], ["O", 0.0866, 0.918, 0.9079]]}, "structure_after_r2scan": {"lattice_angstrom": [[9.228, 5.328, 0.0], [-9.228, 5.328, 0.0], [0.0, 0.0, 44.93]], "sites_fractional": [["Si", 0.9988, 0.4977, 0.6092], ["Si", 0.161, 0.8294, 0.6104], ["Si", 0.9959, 0.9979, 0.6097], ["Si", 0.1662, 0.3319, 0.6101], ["Si", 0.328, 0.6645, 0.6112], ["Si", 0.3306, 0.1664, 0.6102], ["Si", 0.4977, 0.4991, 0.6101], ["Si", 0.6633, 0.8353, 0.6114], ["Si", 0.4975, 0.0004, 0.6108], ["Si", 0.6631, 0.3318, 0.6085], ["Si", 0.8279, 0.6643, 0.6088], ["Si", 0.8291, 0.1653, 0.6103], ["C", 0.1636, 0.6653, 0.5959], ["C", 0.3302, 0.9986, 0.5974], ["C", 0.1643, 0.165, 0.5963], ["C", 0.3319, 0.4997, 0.5963], ["C", 0.4958, 0.8328, 0.5972], ["C", 0.4974, 0.3324, 0.5956], ["C", 0.6628, 0.6672, 0.5966], ["C", 0.8304, 0.0003, 0.5964], ["C", 0.6636, 0.1655, 0.5958], ["C", 0.8311, 0.4985, 0.596], ["C", 0.9958, 0.8308, 0.5953], ["C", 0.998, 0.3302, 0.5963], ["Si", 0.1662, 0.6665, 0.5541], ["Si", 0.3328, 0.9996, 0.5545], ["Si", 0.1663, 0.1664, 0.5541], ["Si", 0.3333, 0.5001, 0.5542], ["Si", 0.499, 0.8332, 0.5546], ["Si", 0.4993, 0.3331, 0.5538], ["Si", 0.6657, 0.6671, 0.5542], ["Si", 0.8328, 0.0002, 0.5542], ["Si", 0.666, 0.1661, 0.5538], ["Si", 0.8332, 0.4999, 0.5537], ["Si", 0.9992, 0.8327, 0.5537], ["Si", 0.9997, 0.3323, 0.554], ["C", 0.1667, 0.5, 0.54], ["C", 0.3333, 0.8333, 0.54], ["C", 0.1667, 1.0, 0.54], ["C", 0.3333, 0.3333, 0.54], ["C", 0.5, 0.6667, 0.54], ["C", 0.5, 0.1667, 0.54], ["C", 0.6667, 0.5, 0.54], ["C", 0.8333, 0.8333, 0.54], ["C", 0.6667, 1.0, 0.54], ["C", 0.8333, 0.3333, 0.54], ["C", 0.0, 0.6667, 0.54], ["C", 0.0, 0.1667, 0.54], ["Si", 0.1667, 0.5, 0.4978], ["Si", 0.3333, 0.8333, 0.4978], ["Si", 0.1667, 1.0, 0.4978], ["Si", 0.3333, 0.3333, 0.4978], ["Si", 0.5, 0.6667, 0.4978], ["Si", 0.5, 0.1667, 0.4978], ["Si", 0.6667, 0.5, 0.4978], ["Si", 0.8333, 0.8333, 0.4978], ["Si", 0.6667, 1.0, 0.4978], ["Si", 0.8333, 0.3333, 0.4978], ["Si", 0.0, 0.6667, 0.4978], ["Si", 0.0, 0.1667, 0.4978], ["C", 0.1667, 0.6667, 0.4838], ["C", 0.3333, 0.0, 0.4838], ["C", 0.1667, 0.1667, 0.4838], ["C", 0.3333, 0.5, 0.4838], ["C", 0.5, 0.8333, 0.4838], ["C", 0.5, 0.3333, 0.4838], ["C", 0.6667, 0.6667, 0.4838], ["C", 0.8333, 0.0, 0.4838], ["C", 0.6667, 0.1667, 0.4838], ["C", 0.8333, 0.5, 0.4838], ["C", 0.0, 0.8333, 0.4838], ["C", 0.0, 0.3333, 0.4838], ["Si", 0.1667, 0.6667, 0.4418], ["Si", 0.3333, 0.0, 0.4418], ["Si", 0.1667, 0.1667, 0.4418], ["Si", 0.3333, 0.5, 0.4418], ["Si", 0.5, 0.8333, 0.4418], ["Si", 0.5, 0.3333, 0.4418], ["Si", 0.6667, 0.6667, 0.4418], ["Si", 0.8333, 0.0, 0.4418], ["Si", 0.6667, 0.1667, 0.4418], ["Si", 0.8333, 0.5, 0.4418], ["Si", 0.0, 0.8333, 0.4418], ["Si", 0.0, 0.3333, 0.4418], ["C", 1.0, 0.5, 0.4279], ["C", 0.1667, 0.8333, 0.4279], ["C", 0.0, 0.0, 0.4279], ["C", 0.1667, 0.3333, 0.4279], ["C", 0.3333, 0.6667, 0.4279], ["C", 0.3333, 0.1667, 0.4279], ["C", 0.5, 0.5, 0.4279], ["C", 0.6667, 0.8333, 0.4279], ["C", 0.5, 1.0, 0.4279], ["C", 0.6667, 0.3333, 0.4279], ["C", 0.8333, 0.6667, 0.4279], ["C", 0.8333, 0.1667, 0.4279], ["Si", 1.0, 0.5, 0.3858], ["Si", 0.1667, 0.8333, 0.3858], ["Si", 0.0, 0.0, 0.3858], ["Si", 0.1667, 0.3333, 0.3858], ["Si", 0.3333, 0.6667, 0.3858], ["Si", 0.3333, 0.1667, 0.3858], ["Si", 0.5, 0.5, 0.3858], ["Si", 0.6667, 0.8333, 0.3858], ["Si", 0.5, 1.0, 0.3858], ["Si", 0.6667, 0.3333, 0.3858], ["Si", 0.8333, 0.6667, 0.3858], ["Si", 0.8333, 0.1667, 0.3858], ["C", 0.1667, 0.6667, 0.3717], ["C", 0.3333, 0.0, 0.3717], ["C", 0.1667, 0.1667, 0.3717], ["C", 0.3333, 0.5, 0.3717], ["C", 0.5, 0.8333, 0.3717], ["C", 0.5, 0.3333, 0.3717], ["C", 0.6667, 0.6667, 0.3717], ["C", 0.8333, 0.0, 0.3717], ["C", 0.6667, 0.1667, 0.3717], ["C", 0.8333, 0.5, 0.3717], ["C", 0.0, 0.8333, 0.3717], ["C", 0.0, 0.3333, 0.3717], ["H", 0.1667, 0.6667, 0.3479], ["H", 0.3333, 0.0, 0.3479], ["H", 0.1667, 0.1667, 0.3479], ["H", 0.3333, 0.5, 0.3479], ["H", 0.5, 0.8333, 0.3479], ["H", 0.5, 0.3333, 0.3479], ["H", 0.6667, 0.6667, 0.3479], ["H", 0.8333, 0.0, 0.3479], ["H", 0.6667, 0.1667, 0.3479], ["H", 0.8333, 0.5, 0.3479], ["H", 0.0, 0.8333, 0.3479], ["H", 0.0, 0.3333, 0.3479], ["Si", 0.0053, 0.5018, 0.9983], ["Si", 0.1702, 0.8371, 0.0003], ["Si", 0.0061, 0.0046, 0.9986], ["Si", 0.1665, 0.3335, 0.9995], ["Si", 0.3361, 0.67, 0.0001], ["Si", 0.3376, 0.1702, 0.0], ["Si", 0.5013, 0.5019, 0.001], ["Si", 0.6695, 0.8324, 0.0005], ["Si", 0.5033, 0.9984, 0.0008], ["Si", 0.6679, 0.3317, 0.0009], ["Si", 0.8333, 0.6633, 0.9986], ["Si", 0.8386, 0.1657, 0.9999], ["C", 0.1698, 0.6696, 0.0135], ["C", 0.3378, 0.0025, 0.0141], ["C", 0.1702, 0.1687, 0.0139], ["C", 0.3337, 0.5015, 0.0131], ["C", 0.5026, 0.8329, 0.0145], ["C", 0.5025, 0.3357, 0.0143], ["C", 0.669, 0.6667, 0.0142], ["C", 0.8372, 0.9992, 0.0136], ["C", 0.6701, 0.1655, 0.0134], ["C", 0.8367, 0.4991, 0.0132], ["C", 0.0008, 0.834, 0.0122], ["C", 0.0012, 0.3342, 0.0138], ["Si", 0.1671, 0.6671, 0.0557], ["Si", 0.3342, 0.0005, 0.056], ["Si", 0.167, 0.1669, 0.0558], ["Si", 0.333, 0.5002, 0.0558], ["Si", 0.5, 0.833, 0.0563], ["Si", 0.5001, 0.3338, 0.0562], ["Si", 0.6673, 0.6667, 0.056], ["Si", 0.8344, 0.9997, 0.0558], ["Si", 0.6675, 0.1665, 0.0559], ["Si", 0.8342, 0.4998, 0.0555], ["Si", 0.9996, 0.8334, 0.0552], ["Si", 0.9997, 0.3333, 0.0557], ["C", 0.1667, 0.5, 0.0699], ["C", 0.3333, 0.8333, 0.0699], ["C", 0.1667, 1.0, 0.0699], ["C", 0.3333, 0.3333, 0.0699], ["C", 0.5, 0.6667, 0.0699], ["C", 0.5, 0.1667, 0.0699], ["C", 0.6667, 0.5, 0.0699], ["C", 0.8333, 0.8333, 0.0699], ["C", 0.6667, 1.0, 0.0699], ["C", 0.8333, 0.3333, 0.0699], ["C", 0.0, 0.6667, 0.0699], ["C", 0.0, 0.1667, 0.0699], ["Si", 0.1667, 0.5, 0.1121], ["Si", 0.3333, 0.8333, 0.1121], ["Si", 0.1667, 1.0, 0.1121], ["Si", 0.3333, 0.3333, 0.1121], ["Si", 0.5, 0.6667, 0.1121], ["Si", 0.5, 0.1667, 0.1121], ["Si", 0.6667, 0.5, 0.1121], ["Si", 0.8333, 0.8333, 0.1121], ["Si", 0.6667, 1.0, 0.1121], ["Si", 0.8333, 0.3333, 0.1121], ["Si", 0.0, 0.6667, 0.1121], ["Si", 0.0, 0.1667, 0.1121], ["C", 0.1667, 0.6667, 0.1261], ["C", 0.3333, 0.0, 0.1261], ["C", 0.1667, 0.1667, 0.1261], ["C", 0.3333, 0.5, 0.1261], ["C", 0.5, 0.8333, 0.1261], ["C", 0.5, 0.3333, 0.1261], ["C", 0.6667, 0.6667, 0.1261], ["C", 0.8333, 0.0, 0.1261], ["C", 0.6667, 0.1667, 0.1261], ["C", 0.8333, 0.5, 0.1261], ["C", 0.0, 0.8333, 0.1261], ["C", 0.0, 0.3333, 0.1261], ["Si", 0.1667, 0.6667, 0.1681], ["Si", 0.3333, 0.0, 0.1681], ["Si", 0.1667, 0.1667, 0.1681], ["Si", 0.3333, 0.5, 0.1681], ["Si", 0.5, 0.8333, 0.1681], ["Si", 0.5, 0.3333, 0.1681], ["Si", 0.6667, 0.6667, 0.1681], ["Si", 0.8333, 0.0, 0.1681], ["Si", 0.6667, 0.1667, 0.1681], ["Si", 0.8333, 0.5, 0.1681], ["Si", 0.0, 0.8333, 0.1681], ["Si", 0.0, 0.3333, 0.1681], ["C", 1.0, 0.5, 0.182], ["C", 0.1667, 0.8333, 0.182], ["C", 0.0, 0.0, 0.182], ["C", 0.1667, 0.3333, 0.182], ["C", 0.3333, 0.6667, 0.182], ["C", 0.3333, 0.1667, 0.182], ["C", 0.5, 0.5, 0.182], ["C", 0.6667, 0.8333, 0.182], ["C", 0.5, 1.0, 0.182], ["C", 0.6667, 0.3333, 0.182], ["C", 0.8333, 0.6667, 0.182], ["C", 0.8333, 0.1667, 0.182], ["Si", 1.0, 0.5, 0.2242], ["Si", 0.1667, 0.8333, 0.2242], ["Si", 0.0, 0.0, 0.2242], ["Si", 0.1667, 0.3333, 0.2242], ["Si", 0.3333, 0.6667, 0.2242], ["Si", 0.3333, 0.1667, 0.2242], ["Si", 0.5, 0.5, 0.2242], ["Si", 0.6667, 0.8333, 0.2242], ["Si", 0.5, 1.0, 0.2242], ["Si", 0.6667, 0.3333, 0.2242], ["Si", 0.8333, 0.6667, 0.2242], ["Si", 0.8333, 0.1667, 0.2242], ["C", 0.1667, 0.6667, 0.2382], ["C", 0.3333, 0.0, 0.2382], ["C", 0.1667, 0.1667, 0.2382], ["C", 0.3333, 0.5, 0.2382], ["C", 0.5, 0.8333, 0.2382], ["C", 0.5, 0.3333, 0.2382], ["C", 0.6667, 0.6667, 0.2382], ["C", 0.8333, 0.0, 0.2382], ["C", 0.6667, 0.1667, 0.2382], ["C", 0.8333, 0.5, 0.2382], ["C", 0.0, 0.8333, 0.2382], ["C", 0.0, 0.3333, 0.2382], ["H", 0.1667, 0.6667, 0.262], ["H", 0.3333, 0.0, 0.262], ["H", 0.1667, 0.1667, 0.262], ["H", 0.3333, 0.5, 0.262], ["H", 0.5, 0.8333, 0.262], ["H", 0.5, 0.3333, 0.262], ["H", 0.6667, 0.6667, 0.262], ["H", 0.8333, 0.0, 0.262], ["H", 0.6667, 0.1667, 0.262], ["H", 0.8333, 0.5, 0.262], ["H", 0.0, 0.8333, 0.262], ["H", 0.0, 0.3333, 0.262], ["O", 0.0187, 0.7415, 0.857], ["O", 0.4641, 0.6048, 0.7421], ["O", 0.3435, 0.1723, 0.9635], ["O", 0.3279, 0.9955, 0.6963], ["O", 0.8105, 0.8109, 0.8134], ["O", 0.0214, 0.0714, 0.8496], ["Ga", 0.6455, 0.7749, 0.8845], ["Ga", 0.9945, 0.0032, 0.8907], ["O", 0.6601, 0.8279, 0.9638], ["Ga", 0.3304, 0.1536, 0.7686], ["Al", 0.0585, 0.6785, 0.8249], ["O", 0.9881, 0.8559, 0.6987], ["Al", 0.6002, 0.4708, 0.8843], ["O", 0.8857, 0.6115, 0.8096], ["O", 0.4902, 0.3329, 0.6904], ["O", 0.9966, 0.4808, 0.6456], ["Ga", 0.1657, 0.8218, 0.8867], ["O", 0.0406, 0.5079, 0.8309], ["O", 0.1512, 0.6358, 0.6996], ["O", 0.0284, 0.03, 0.9615], ["Ga", 0.1535, 0.3331, 0.764], ["O", 0.6714, 0.1326, 0.9179], ["O", 0.7944, 0.8727, 0.7509], ["Al", 0.1746, 0.4682, 0.8198], ["O", 0.3209, 0.8052, 0.7463], ["O", 0.7371, 0.3269, 0.8043], ["O", 0.8692, 0.0563, 0.9119], ["O", 0.8193, 0.2399, 0.8584], ["O", 0.1922, 0.815, 0.8021], ["Ga", 0.4919, 0.823, 0.8262], ["O", 0.1852, 0.8567, 0.9637], ["Ga", 0.8281, 0.9708, 0.8346], ["O", 0.0221, 0.5115, 0.9625], ["O", 0.3392, 0.1805, 0.6471], ["O", 0.6746, 0.5735, 0.7703], ["Ga", 0.3804, 0.6873, 0.7644], ["O", 0.9975, 0.1942, 0.7429], ["Ga", 0.3206, 0.8174, 0.7026], ["O", 0.8352, 0.8405, 0.8729], ["O", 0.8264, 0.6667, 0.6462], ["O", 0.5082, 0.0174, 0.6483], ["Ga", 0.4262, 0.5002, 0.8409], ["O", 0.6426, 0.8998, 0.8523], ["Ga", 0.8061, 0.5001, 0.7762], ["Ga", 0.8284, 0.3352, 0.6684], ["O", 0.8116, 0.3916, 0.744], ["O", 0.6764, 0.0982, 0.7557], ["O", 0.1852, 0.9883, 0.7496], ["Al", 0.7039, 0.7499, 0.7811], ["O", 0.0976, 0.2806, 0.8025], ["Ga", 0.4843, 0.1632, 0.6722], ["O", 0.9911, 0.9802, 0.6456], ["Ga", 0.6664, 0.1341, 0.797], ["O", 0.3025, 0.3003, 0.7531], ["Ga", 0.1783, 0.2044, 0.8278], ["Ga", 0.482, 0.6423, 0.6998], ["O", 0.5459, 0.77, 0.7893], ["Ga", 0.488, 0.6464, 0.938], ["Ga", 0.9618, 0.5383, 0.7178], ["Ga", 0.8415, 0.2188, 0.897], ["O", 0.8469, 0.1475, 0.9633], ["O", 0.5515, 0.8187, 0.9139], ["Al", 0.33, 0.332, 0.6706], ["O", 0.5094, 0.9889, 0.9635], ["Al", 0.0171, 0.188, 0.9409], ["O", 0.6643, 0.333, 0.6459], ["Ga", 0.6548, 0.9873, 0.6706], ["O", 0.5154, 0.2294, 0.7567], ["Ga", 0.8248, 0.0577, 0.7599], ["Ga", 0.1588, 0.8073, 0.7615], ["Ga", 0.8101, 0.841, 0.7099], ["Ga", 0.5379, 0.1815, 0.9335], ["Ga", 0.8314, 0.3975, 0.841], ["O", 0.5057, 0.5096, 0.9638], ["O", 0.3621, 0.0204, 0.9205], ["O", 0.6619, 0.8475, 0.6473], ["Ga", 0.1667, 0.5036, 0.6696], ["O", 0.7503, 0.4943, 0.8613], ["O", 0.279, 0.1116, 0.8102], ["O", 0.1694, 0.1787, 0.695], ["O", 0.2113, 0.5231, 0.778], ["Ga", 0.9984, 0.1852, 0.6996], ["O", 0.1792, 0.3366, 0.6468], ["Al", 0.9868, 0.8247, 0.6591], ["O", 0.8162, 0.0131, 0.6982], ["O", 0.1395, 0.8225, 0.6465], ["Ga", 0.2583, 0.3548, 0.8935], ["O", 0.6492, 0.1763, 0.6957], ["O", 0.1493, 0.1782, 0.9118], ["O", 0.3476, 0.6319, 0.8327], ["O", 0.4096, 0.4214, 0.8044], ["O", 0.1531, 0.3305, 0.9634], ["O", 0.8122, 0.1657, 0.6477], ["O", 0.3432, 0.6816, 0.9622], ["O", 0.8205, 0.4893, 0.6895], ["Ga", 0.8221, 0.6895, 0.8452], ["O", 0.6068, 0.6229, 0.8557], ["Ga", 0.1956, 0.0255, 0.9405], ["O", 0.3051, 0.9063, 0.8583], ["Ga", 0.6858, 0.986, 0.9393], ["O", 0.6237, 0.6108, 0.9119], ["O", 0.3112, 0.6554, 0.6471], ["O", 0.0198, 0.3383, 0.9145], ["O", 0.6533, 0.3256, 0.9644], ["O", 0.8191, 0.6469, 0.9627], ["Ga", 0.3334, 0.8492, 0.941], ["Al", 0.3184, 0.9738, 0.8237], ["Al", 0.6516, 0.2252, 0.7343], ["O", 0.6658, 0.6624, 0.697], ["O", 0.2041, 0.7092, 0.9134], ["O", 0.4975, 0.8265, 0.6969], ["O", 0.2112, 0.3719, 0.8513], ["O", 0.5989, 0.3599, 0.9137], ["O", 0.4994, 0.4878, 0.647], ["O", 0.9861, 0.6555, 0.7509], ["Ga", 0.661, 0.5023, 0.6727], ["O", 0.4175, 0.3677, 0.8723], ["O", 0.9899, 0.3514, 0.6935], ["Ga", 0.1736, 0.018, 0.708], ["O", 0.3125, 0.5176, 0.9158], ["Ga", 0.6636, 0.4987, 0.9445], ["Ga", 0.1462, 0.5207, 0.933], ["Ga", 0.4764, 0.4614, 0.7656], ["O", 0.3148, 0.4773, 0.6911], ["O", 0.4866, 0.9913, 0.8113], ["O", 0.7989, 0.0643, 0.8014], ["O", 0.0826, 0.9103, 0.9082]]}, "definitions": "The barrier for holes is the channel's valence edge less the insulator's, and that for electrons is the insulator's conduction edge less the channel's. By our own rule, the glass's valence edge passes over one filled level for every 20 anions, which in oxides usually puts it 0.2 to 0.7 eV under the highest, and with nitrogen can put it further. Its conduction edge passes over up to as many empty levels that are spread over fewer than ten atoms.", "run_times": ["r²SCAN and HSE06 on the channel's crystal (8 atoms): 8 s on 16 vCPUs (Intel Xeon).", "melt, quench and vibrations of the glass with PET-MAD, 6 runs (125 atoms): 2,249 to 2,821 s each on 4 vCPUs (AMD EPYC).", "r²SCAN relaxation of the glass in the DFT code, 6 runs (125 atoms): 115 to 425 s each on 16 vCPUs (AMD EPYC, Intel Xeon).", "levels of the glass in the DFT code, once with HSE06 and twice with dielectric-dependent PBE0, 6 runs (125 atoms): 427 to 849 s each on 16 vCPUs (AMD EPYC, Intel Xeon).", "melt and quench of the insulator on the channel with PET-MAD, 10 runs (295 atoms): 1,095 to 3,168 s each on 16 vCPUs (AMD EPYC, Intel Xeon).", "r²SCAN relaxation of the stack in the DFT code, 10 runs (391 atoms): 249 to 512 s each on 16 vCPUs (Intel Xeon)."]}